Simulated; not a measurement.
{"series": "W(CH3)* + H* → W* + CH4*, on the clean faces of conductors", "what_changes": "the face", "about": "These values are gathered from the members' own records, and the series may have further members that aren't given here. A pair of members is compared in the methods that have both. The methods disagree on it if two put it in opposite orders, each by more than any stated margin, and it's otherwise too close to tell if one is within that margin. Signs are counted likewise. A percentage is null where the mean size is within the margin. Agreement between methods doesn't show that they're right.", "quantities": [{"quantity": "the reaction's energy, in eV", "methods_and_checks": ["Plane-wave PAW DFT. rev-vdW-DF2 made the structures and vibrations, from starts that learned potentials proposed, and r²SCAN+rVV10, optB88-vdW and RPBE are single points on those structures. optB88-vdW is close kin to rev-vdW-DF2, so their agreement shows little, and RPBE has no dispersion, so it binds large fragments too weakly. A star marks what is adsorbed. Each fragment is alone in its cell on a clean face, where a film that grows is crowded and rough. Energies are electronic, with no zero-point energy unless they say so. Against 9 binding energies of H, O and small molecules on Ru, Rh and Ir, derived from measurements, the mean absolute error was 0.33 eV (29% of the mean size) in rev-vdW-DF2, 0.49 (43%) in r²SCAN+rVV10, 0.33 (29%) in optB88-vdW and 0.29 (25%) in RPBE. In rev-vdW-DF2, all of them were too strong. RPBE's error is mostly that of NH₃ and two alkanes, which it binds too weakly or not at all. In rev-vdW-DF2, 7 differences between them of over 0.2 eV (0.61 on average) were 25% off, and 100% had the right sign. So rev-vdW-DF2 missed our pass mark (0.2 eV and 25%, with differences under 50% off and 85% right in sign). Trends between faces are barely tested. No measured case had a halogen, a precursor or a large ligand, or was on Mo or a compound. In all 26 whole reactions that were checked against tabulated enthalpies (of metal halides, carbonyls and RuO₄), all four methods put the way from the gaseous precursor to the film too far uphill, by a mean 1.6 to 1.9 eV a molecule (47% to 57% of the mean size). Their spread doesn't show this error, and how it's shared among the steps is unknown."], "members": [{"member": "W(110)", "rev-vdW-DF2": 0.5, "r²SCAN+rVV10": 0.73, "optB88-vdW": 0.44, "RPBE": 0.41}, {"member": "tetragonal WSi₂(112)", "rev-vdW-DF2": 0.89, "r²SCAN+rVV10": 1.1, "optB88-vdW": 0.88, "RPBE": 0.85}]}, {"quantity": "the barrier, as the rise from the reactants to the highest of them, the top and the products, in eV"}]}